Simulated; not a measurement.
{"formula": "PbLuCuS3", "space_group": "Cmcm", "property": "relaxed structure and formation energy", "method": {"name": "r²SCAN", "program": "dft", "known_error": "On compounds other than oxides and halides in our tests, it missed measured formation enthalpies by 0.06 eV per atom and volumes by 1.6% on average. Its competing phases and elements may have used any of our builds. Put on one zero, their energies agreed within 0.13 meV per atom in nine of ten, but about one magnetic run in fifty ended in another state."}, "notes": ["A learned potential took the relaxation's first steps, and DFT finished it. No distortion of lower symmetry was looked for, except any that an order of spins or orbitals brings, so the crystal may be unstable against one.", "The values with spin–orbit coupling rest on a further run, with no atom moved. All the others leave it out. In our tests on four compounds of Pb, formation energies lay 0.12 eV per atom below measured enthalpies on average without the coupling, and 0.03 below with it.", "The hull is built from a list of measured and predicted phases of these elements, in the same method. Most of those were relaxed by a learned potential and then loosely by DFT, which in a few left the potential's cell as it was.", "In our tests the cohesive energies of 22 transition metals missed by 0.4 eV per atom on average, and a compound carries its elements' errors in proportion.", "Without spin–orbit coupling, which lowers free atoms of Tl, Pb, Bi and Po, the cohesive energy is too high.", "A label such as S1 counts that element's sites, in the structure's order.", "r²SCAN puts Cu's and Ag's filled d levels too high, so such a compound's gap is typically 0.6 to 1.1 eV too narrow, and can close.", "With spin–orbit coupling a gap in r²SCAN is usually too narrow, so it needn't be nearer the real one than the gap without."], "values": {"formation_energy_eV_per_atom": -1.272, "energy_above_hull_meV_per_atom": 0, "cohesive_energy_eV_per_atom": 4.59, "band_gap_eV": 1.69, "gap_is_direct": false, "least_direct_gap_eV": 1.96, "density_g_per_cm3": 7.15, "volume_Å3_per_atom": 20.98, "magnetic_order": "none", "formation_energy_with_spin_orbit_eV_per_atom": -1.225, "band_gap_with_spin_orbit_eV": 1.33, "least_direct_gap_with_spin_orbit_eV": 1.71, "dimensions_of_bonding": 3, "is_polar": false, "nearest_neighbours_Å": {"Cu–S": 2.31, "Lu–S": 2.69, "Pb–S": 3.01}, "neighbours": {"Pb": "8 S (2 at 3.01, 4 at 3.06 and 2 at 3.49 Å) and 2 Cu at 3.42 Å", "Lu": "6 S at 2.69 Å and 4 Cu at 3.19 Å [LuS₆ octahedron]", "Cu": "4 S (2 at 2.31 and 2 at 2.37 Å), 4 Lu at 3.19 Å and 2 Pb at 3.42 Å [CuS₄ tetrahedron]", "S1": "2 Cu at 2.37 Å (109° apart), 2 Lu at 2.69 Å and 2 Pb at 3.01 Å", "S2": "1 Cu at 2.31 Å, 2 Lu at 2.69 Å and 3 Pb (2 at 3.06 and 1 at 3.49 Å)"}, "shortest_distances_of_other_pairs_Å": {"Pb–Pb": 3.87, "Lu–Lu": 3.87, "Cu–Cu": 3.87}, "lowest_mixture_of_other_formulas": [{"formula": "LuCuS2", "space_group": "P3m1", "share_of_atoms": 0.667, "formation_energy_eV_per_atom": -1.557, "structure_is_from": "the Materials Project"}, {"formula": "PbS", "space_group": "Fm-3m", "share_of_atoms": 0.333, "formation_energy_eV_per_atom": -0.666, "structure_is_from": "the Materials Project"}], "energy_above_that_mixture_meV_per_atom": -12}, "measured": ["Measured on CuLuPbS3 (phase not stated): density 7.124 g/cm³ (orthorhombic, calculated from X-ray cell)."], "structure": {"cell": {"a": 3.87, "b": 12.977, "c": 10.029}, "sites": [["Pb", "4c", 0, 0.2484, 0.25], ["Lu", "4a", 0, 0, 0], ["Cu", "4c", 0, 0.5312, 0.25], ["S", "4c", 0, 0.9256, 0.25], ["S", "8f", 0, 0.3647, 0.5638]], "relaxed_in": "r²SCAN", "before_relaxation": {"source": "a calculated one from the Materials Project", "space_group": "Cmc2_1", "cell": {"a": 3.898, "b": 12.99, "c": 10.017}, "sites": [["Pb", "4a", 0, 0.2448, 0], ["Lu", "4a", 0, 0.4981, 0.2784], ["Cu", "4a", 0, 0.0347, 0.529], ["S", "4a", 0, 0.1364, 0.3387], ["S", "4a", 0, 0.1365, 0.7193], ["S", "4a", 0, 0.4282, 0.5295]]}}, "notes_on_the_results": {"notes": ["The crystal's relaxation began in space group Cmc2_1 with 12 atoms in the primitive cell, and ended within 0.03 Å of the higher symmetry of space group Cmcm.", "Through its 8 S, Pb shares faces with 2 Pb, edges with 4 Pb, 6 Lu and 3 Cu, and corners with 4 Lu and 4 Cu. Through its 6 S, Lu shares edges with 6 Pb, 2 Lu and 4 Cu, and corners with 4 Pb and 2 Lu (Lu–S–Lu 138°). Through its 4 S, Cu shares edges with 3 Pb and 4 Lu, and corners with 4 Pb and 2 Cu (Cu–S–Cu 109°).", "The formation energy is relative to fcc Pb, hcp Lu (ferromagnetic in r²SCAN, unlike the real metal; the moments lower that metal by about 25 meV per Lu atom), fcc Cu and orthorhombic S₈.", "Another structure of this formula, one built by analogy with a form of PbYCuS₃, in space group Pnma, lies 1 meV per atom below the crystal, which counts as a tie, and has nearly the same volume.", "The relaxed crystal is itself among the listed phases, one built by analogy with a form of PbTmCuS₃.", "No moments survive from a start with parallel spins.", "The band gap is indirect, from the zone-boundary point k = (0, 1, 0) to a point near k = (0.37, 1, 0). The least direct gap lies at the zone-boundary point k = (0, 1, 0). Here k is in the reciprocal axes of the conventional cell."]}, "run_times": {"relaxation_and_ground_state": ["r²SCAN single point, 2 runs (12 atoms): 7 s (24 k-points) and 24 s (48 k-points, spin-polarised) on 4 vCPUs (Intel Xeon).", "r²SCAN relaxation, 2 runs (12 atoms, 48 k-points): 12 s (2 steps) and 36 s (8 steps) on 4 vCPUs (Intel Xeon).", "r²SCAN relaxation (12 atoms, 160 k-points, 2 steps): 13 s on 16 vCPUs (Intel Xeon).", "r²SCAN single point with band energies, 5 runs (12 atoms, 48 k-points): from 11 s (bands at 11 k-points) to 25 s (bands at 51 k-points) on 4 vCPUs (Intel Xeon), summing to 73 s.", "r²SCAN+SOC single point with band energies, 2 runs (12 atoms, 24 k-points): 18 s (with a search for the band edges over many further k-points) and 28 s (bands at 10 k-points) on 16 vCPUs (Intel Xeon).", "Together these used 26 vCPU-minutes."]}}